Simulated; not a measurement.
{"material": "Ho on BAs(001)", "family": "semiconductors under one contact", "design": {"semiconductor": "BAs", "face": "(001)", "contact": "Ho"}, "name": "Ho on BAs(001)", "semiconductor": "BAs", "semiconductor_face": "(001)", "contact": "Ho", "contact_structure": "hcp", "contact_space_group": "P6_3/mmc", "spin": "none, so any magnetic order is left out", "terminating_element": null, "segregated_element": null, "method": "Periodic cells of alternating semiconductor and contact, each with two interfaces and its own orientation of the contact, which takes the strain. The learned potential PET-MAD chose each cell's endings and arrangement. Our DFT code then relaxed all but the semiconductor's middle in r²SCAN (PAW, 480 eV). A barrier joins r²SCAN's Fermi level to the bulk's HSE06 band edges through the electrostatic potential in that middle, with spin–orbit coupling in the valence edge. It and the interface energy are means of the cell's two interfaces. The interface energy is against the bulk semiconductor and the strained contact, whose strain energy is the learned potential's, at the chemical potentials given, which are in the middle of any range that is left free, and against the pure element for any added atoms. That with no reservoir has each cell at the potentials that favour it least, of those that the two crystals allow. A relaxation has settled once its forces are under 0.12 eV/Å and the next step promises under 0.03 eV, or once they are under 0.35 eV/Å and two steps have gained under 0.03 eV.", "check_against_measurements": {"summary": "The calculated electron barriers were compared with 84 published values, for cleanly laid metals and a few silicides on 16 semiconductors, and their difference between two semiconductors under one contact was 0.42 eV off (root mean square), or 0.38 eV without two partly finished cases. Diamond, SiC, GaN and ZnO were then set aside, as their barriers had been 0.6 to 1.2 eV off in separate checks of changing the contact, and on the other eleven it was 0.30 eV off, against 0.58 eV for predicting none, with barriers that were 0.16 eV too low on average, and nearly 0.4 eV on ZnS, ZnTe and CdTe. The difference between two contacts on one III–V crystal was worse than predicting none, and so was that between two nitrides or other such compounds on Si or Ge. On Ge, counting a later comparison, six of the seven contacts that were calculated under 0.35 eV measure 0.49 to 0.60. The ordered alloys, InAs, GaSb, AlSb, AlP, BP, BAs, BeTe, CdSe, the polar faces of CdS, compound contacts on any of these but Si and Ge, hole barriers, interface energies and the effect of changing the face are unchecked.", "properties": {"electron barrier": {"bar": "missed, with an error in a change of 0.42 eV, against a bar of 0.40 and 1.50 for predicting no change, once two partly finished cases are counted", "least_change_taken_as_resolved": "0.45 eV"}}, "failed": {"a barrier's change between two contacts on one III–V crystal": "an error in a change of 0.22 eV, against a bar of 0.40 and 0.17 for predicting no change", "a barrier's change between two nitrides or other such compounds on Si or Ge": "an error in a change of 0.36 eV, against a bar of 0.40 and 0.26 for predicting no change"}}, "known_limit": "Where our DFT code holds a lanthanide's 4f shell in the core, it uses pslibrary's PAW files with an added f projector. That projector was set by agreement with VASP, so a repeat in VASP isn't wholly independent.", "notes": ["arsenic's chemical potential is against its layers as r²SCAN relaxed them, which lie much further apart than in grey arsenic", "the 4f electrons of Ho are held in the core, as for a trivalent atom", "every interface is clean and at 0 K; the search lets the outer 3 to 4 Å of each crystal mix, which for a reactive metal can take up most or all of the contact, as that may be only 11 Å thick", "the search is short and can miss the lowest arrangement, and the barriers have no image lowering or band bending", "the k-mesh is shifted to leave out the zone's centre, so states at a band's very edge aren't sampled; a negative barrier means that the Fermi level lies in the band, and its size is rough", "VASP supplied the band edges' small steps from the k-mesh to the true extrema, and the spin–orbit shift", "the learned potential was given Y in place of Ho"], "caution": "Some of these results are doubtful; see the notes after them.", "electron_barrier_eV": 1.14, "hole_barrier_eV": 0.62, "hse06_band_gap_eV": 1.76, "interface_energy_J_per_m2": -1.71, "interface_energy_with_no_reservoir_J_per_m2": -1.61, "values_are": "means over the cells", "cells_without_a_result": 0, "barrier_standard_error_eV": 0.18, "barrier_standard_error_is": "from the difference between a cell's two interfaces", "chemical_potentials_against_the_elements_eV": {"B": -0.1, "As": -0.1, "Ho": 0.0}, "cells": [{"contact_face": "(10-11)", "contact_strains_percent": [2.8, -3.1], "area_angstrom2": 68.7, "formula": "As62B54Ho29", "electron_barrier_eV": 1.14, "hole_barrier_eV": 0.62, "interface_energy_J_per_m2": -1.71, "rough_electron_barriers_at_the_semiconductors_upper_and_lower_faces_from_the_field_in_its_middle_eV": [0.97, 1.32], "k_mesh": [4, 4, 1], "largest_force_eV_per_angstrom": 0.099, "relaxation_settled": true, "thickest_mixed_layer_angstrom": 5.7, "contact_atoms": 29, "contact_atoms_over_3.6_angstrom_from_the_semiconductors": 1, "structure_from_the_learned_potential": {"lattice_angstrom": [[-6.769, 0.0, 0.0], [-3.384, -10.154, 0.0], [-0.004, -1.172, 37.794]], "species": ["Ho", "Ho", "As", "As", "Ho", "Ho", "Ho", "Ho", "Ho", "Ho", "As", "As", "Ho", "Ho", "Ho", "As", "B", "As", "Ho", "B", "B", "B", "B", "B", "As", "As", "As", "As", "As", "As", "B", "B", "B", "B", "B", "B", "As", "As", "As", "As", "As", "As", "B", "B", "B", "B", "B", "B", "As", "As", "As", "As", "As", "As", "B", "B", "B", "B", "B", "B", "As", "As", "As", "As", "As", "As", "B", "B", "B", "B", "B", "B", "As", "As", "As", "As", "As", "As", "B", "B", "B", "B", "B", "B", "As", "As", "As", "As", "As", "As", "B", "B", "B", "B", "B", "B", "As", "As", "As", "As", "As", "As", "B", "B", "B", "B", "B", "B", "As", "As", "As", "As", "As", "As", "B", "B", "B", "B", "B", "B", "As", "As", "As", "As", "As", "As", "Ho", "Ho", "Ho", "Ho", "Ho", "As", "Ho", "Ho", "Ho", "As", "Ho", "Ho", "Ho", "Ho", "Ho", "Ho", "Ho", "Ho", "Ho"], "cartesian_positions_angstrom": [[-8.2, -10.081, -17.238], [-3.281, -3.516, -17.262], [-5.967, -2.636, -16.799], [-2.476, -0.815, -16.099], [-2.273, -6.526, -15.852], [-5.624, -5.373, -15.5], [-3.587, -9.615, -14.722], [-6.884, -8.617, -14.511], [-1.217, -2.897, -14.438], [-4.55, -2.11, -14.215], [-2.421, -0.54, -12.94], [-8.94, -7.72, -12.844], [-3.401, -5.22, -12.206], [-6.794, -5.469, -12.138], [-4.743, -8.459, -11.574], [-5.048, -3.017, -11.397], [-1.35, -0.941, -11.259], [-1.556, -3.037, -11.27], [-8.057, -10.159, -11.09], [-0.321, -0.188, -10.178], [-3.362, -3.313, -10.133], [-6.665, -3.343, -10.084], [-4.209, -6.658, -9.989], [-5.929, -6.68, -9.967], [-6.683, -8.412, -9.122], [-3.492, -8.49, -9.025], [-3.413, -5.058, -8.99], [-6.674, -5.052, -8.972], [-3.383, -1.631, -8.95], [-6.742, -1.69, -8.862], [-8.449, -8.446, -7.918], [-8.441, -5.111, -7.847], [-1.714, -1.7, -7.729], [-5.121, -8.533, -7.741], [-5.041, -1.684, -7.718], [-5.047, -4.997, -7.698], [-8.464, -6.781, -6.637], [-8.444, -10.117, -6.604], [-1.695, -3.409, -6.589], [-5.073, -6.771, -6.59], [-1.702, -0.022, -6.539], [-5.074, -3.35, -6.513], [-6.774, -6.777, -5.408], [-6.78, -3.389, -5.368], [-3.381, -6.776, -5.404], [-3.374, -3.388, -5.362], [-3.39, 0.014, -5.37], [-6.759, 0.016, -5.387], [-6.774, -5.085, -4.192], [-6.769, -1.686, -4.188], [-3.379, -5.085, -4.189], [-3.383, -1.687, -4.182], [-6.771, -8.453, -4.186], [-3.38, -8.455, -4.189], [-5.077, -8.461, -2.992], [-5.077, -5.077, -2.992], [-8.461, -8.461, -2.992], [-8.461, -5.077, -2.992], [-1.692, -1.692, -2.992], [-5.077, -1.692, -2.992], [-5.077, -6.769, -1.795], [-5.077, -3.384, -1.795], [-8.461, -6.769, -1.795], [-1.692, -3.384, -1.795], [-5.077, -10.154, -1.795], [-8.461, -10.154, -1.795], [-6.769, 0.0, -0.598], [-3.384, -6.769, -0.598], [-3.384, 0.0, -0.598], [-6.769, -6.769, -0.598], [-6.769, -3.384, -0.598], [-3.384, -3.384, -0.598], [-3.384, -8.461, 0.598], [-3.384, -5.077, 0.598], [-6.769, -8.461, 0.598], [-6.769, -5.077, 0.598], [-6.769, -1.692, 0.598], [-3.384, -1.692, 0.598], [-5.077, -1.692, 1.795], [-8.461, -8.461, 1.795], [-1.692, -1.692, 1.795], [-5.077, -8.461, 1.795], [-5.077, -5.077, 1.795], [-8.461, -5.077, 1.795], [-5.077, 0.0, 2.992], [-8.461, -6.769, 2.992], [-1.692, 0.0, 2.992], [-5.077, -6.769, 2.992], [-5.077, -3.384, 2.992], [-1.692, -3.384, 2.992], [-3.386, -3.381, 4.183], [-3.385, -0.006, 4.189], [-6.77, -3.386, 4.185], [-6.77, -0.009, 4.187], [-3.384, -6.767, 4.188], [-6.77, -6.768, 4.19], [-3.387, -1.699, 5.394], [-6.77, -8.467, 5.376], [-6.77, -1.705, 5.391], [-3.383, -8.469, 5.372], [-3.385, -5.062, 5.379], [-6.768, -5.067, 5.388], [-5.075, -8.452, 6.562], [-8.464, -8.484, 6.571], [-1.699, -5.074, 6.577], [-5.069, -5.059, 6.584], [-1.692, -1.703, 6.59], [-5.083, -1.704, 6.601], [-8.478, -6.785, 7.724], [-5.074, -10.139, 7.742], [-5.067, -6.75, 7.74], [-5.087, -0.019, 7.786], [-1.696, -3.397, 7.795], [-5.072, -3.383, 7.823], [-6.776, -6.759, 8.885], [-3.386, -6.784, 8.949], [-3.374, -0.009, 8.949], [-3.407, -10.144, 8.982], [-6.771, -3.393, 9.033], [-3.379, -3.398, 9.053], [-6.753, -8.424, 10.063], [-3.442, -8.442, 10.198], [-6.912, -5.162, 10.188], [-3.252, -5.167, 10.224], [-6.944, -1.65, 10.219], [-3.175, -1.65, 10.24], [-5.083, -3.387, 11.511], [-8.332, -9.964, 11.716], [-5.267, -7.061, 11.93], [-8.44, -5.247, 12.672], [-1.527, -1.576, 12.848], [-6.306, -9.496, 13.85], [-3.575, -8.597, 14.558], [-4.924, -4.709, 14.723], [-5.093, -1.292, 14.893], [-2.533, -6.052, 15.198], [-6.919, -7.376, 15.626], [-1.342, -3.635, 16.042], [-2.196, -0.194, 16.716], [-8.99, -9.647, 17.863], [-3.829, -6.695, 17.634], [-4.702, -3.133, 17.798], [-5.169, -9.11, 20.07], [-7.003, -5.948, 19.062], [-1.099, -2.303, 19.269]]}, "structure_relaxed_in_r2scan": {"lattice_angstrom": [[-6.769, 0.0, 0.0], [-3.384, -10.154, 0.0], [0.032, -1.263, 37.306]], "species": ["Ho", "Ho", "As", "As", "Ho", "Ho", "Ho", "Ho", "Ho", "Ho", "As", "As", "Ho", "Ho", "Ho", "As", "B", "As", "Ho", "B", "B", "B", "B", "B", "As", "As", "As", "As", "As", "As", "B", "B", "B", "B", "B", "B", "As", "As", "As", "As", "As", "As", "B", "B", "B", "B", "B", "B", "As", "As", "As", "As", "As", "As", "B", "B", "B", "B", "B", "B", "As", "As", "As", "As", "As", "As", "B", "B", "B", "B", "B", "B", "As", "As", "As", "As", "As", "As", "B", "B", "B", "B", "B", "B", "As", "As", "As", "As", "As", "As", "B", "B", "B", "B", "B", "B", "As", "As", "As", "As", "As", "As", "B", "B", "B", "B", "B", "B", "As", "As", "As", "As", "As", "As", "B", "B", "B", "B", "B", "B", "As", "As", "As", "As", "As", "As", "Ho", "Ho", "Ho", "Ho", "Ho", "As", "Ho", "Ho", "Ho", "As", "Ho", "Ho", "Ho", "Ho", "Ho", "Ho", "Ho", "Ho", "Ho"], "cartesian_positions_angstrom": [[-8.192, -10.039, -17.09], [-3.264, -3.478, -17.134], [-5.958, -2.566, -16.759], [-2.48, -0.77, -16.025], [-2.306, -6.539, -15.954], [-5.68, -5.277, -15.473], [-3.615, -9.538, -14.766], [-6.874, -8.49, -14.443], [-1.226, -2.861, -14.456], [-4.58, -2.134, -14.175], [-2.433, -0.481, -12.936], [-8.972, -7.767, -12.871], [-3.473, -5.298, -12.172], [-6.835, -5.433, -12.147], [-4.686, -8.45, -11.583], [-5.029, -3.023, -11.414], [-1.349, -0.88, -11.257], [-1.576, -3.019, -11.323], [-8.006, -10.139, -11.075], [-0.302, -0.168, -10.186], [-3.343, -3.345, -10.153], [-6.674, -3.361, -10.13], [-4.144, -6.696, -10.008], [-5.903, -6.694, -10.07], [-6.689, -8.421, -9.128], [-3.492, -8.486, -9.001], [-3.406, -5.079, -8.991], [-6.649, -5.072, -9.004], [-3.391, -1.657, -8.984], [-6.752, -1.719, -8.89], [-8.44, -8.432, -7.911], [-8.423, -5.115, -7.859], [-1.718, -1.71, -7.753], [-5.127, -8.524, -7.751], [-5.045, -1.706, -7.736], [-5.044, -5.007, -7.714], [-8.46, -6.782, -6.638], [-8.443, -10.127, -6.625], [-1.692, -3.413, -6.603], [-5.076, -6.774, -6.597], [-1.703, -0.025, -6.558], [-5.075, -3.363, -6.52], [-6.773, -6.775, -5.406], [-6.782, -3.391, -5.371], [-3.38, -6.774, -5.406], [-3.372, -3.396, -5.37], [-3.391, 0.003, -5.379], [-6.757, 0.009, -5.399], [-6.776, -5.084, -4.191], [-6.769, -1.688, -4.193], [-3.381, -5.087, -4.19], [-3.383, -1.694, -4.187], [-6.77, -8.459, -4.192], [-3.38, -8.46, -4.196], [-5.077, -8.461, -2.992], [-5.077, -5.077, -2.992], [-8.461, -8.461, -2.992], [-8.461, -5.077, -2.992], [-1.692, -1.692, -2.992], [-5.077, -1.692, -2.992], [-5.077, -6.769, -1.795], [-5.077, -3.384, -1.795], [-8.461, -6.769, -1.795], [-1.692, -3.384, -1.795], [-5.077, -10.154, -1.795], [-8.461, -10.154, -1.795], [-6.769, 0.0, -0.598], [-3.384, -6.769, -0.598], [-3.384, 0.0, -0.598], [-6.769, -6.769, -0.598], [-6.769, -3.384, -0.598], [-3.384, -3.384, -0.598], [-3.384, -8.461, 0.598], [-3.384, -5.077, 0.598], [-6.769, -8.461, 0.598], [-6.769, -5.077, 0.598], [-6.769, -1.692, 0.598], [-3.384, -1.692, 0.598], [-5.077, -1.692, 1.795], [-8.461, -8.461, 1.795], [-1.692, -1.692, 1.795], [-5.077, -8.461, 1.795], [-5.077, -5.077, 1.795], [-8.461, -5.077, 1.795], [-5.077, 0.0, 2.992], [-8.461, -6.769, 2.992], [-1.692, 0.0, 2.992], [-5.077, -6.769, 2.992], [-5.077, -3.384, 2.992], [-1.692, -3.384, 2.992], [-3.385, -3.378, 4.191], [-3.385, -0.001, 4.198], [-6.771, -3.385, 4.192], [-6.771, -0.005, 4.196], [-3.384, -6.764, 4.194], [-6.77, -6.764, 4.197], [-3.39, -1.695, 5.405], [-6.772, -8.46, 5.393], [-6.774, -1.703, 5.4], [-3.386, -8.463, 5.387], [-3.385, -5.062, 5.388], [-6.769, -5.067, 5.398], [-5.076, -8.453, 6.589], [-8.469, -8.464, 6.592], [-1.7, -5.063, 6.597], [-5.068, -5.061, 6.592], [-1.696, -1.698, 6.613], [-5.089, -1.701, 6.608], [-8.48, -6.76, 7.767], [-5.079, -10.145, 7.787], [-5.065, -6.749, 7.772], [-5.097, -0.008, 7.796], [-1.697, -3.388, 7.835], [-5.074, -3.387, 7.831], [-6.778, -6.745, 8.928], [-3.381, -6.76, 9.007], [-3.392, -0.012, 8.975], [-3.41, -10.133, 9.023], [-6.768, -3.382, 9.047], [-3.382, -3.391, 9.076], [-6.782, -8.435, 10.072], [-3.452, -8.431, 10.242], [-6.892, -5.12, 10.225], [-3.297, -5.123, 10.286], [-6.866, -1.652, 10.243], [-3.244, -1.662, 10.263], [-5.14, -3.365, 11.518], [-8.325, -10.028, 11.618], [-5.284, -6.962, 11.717], [-8.475, -5.474, 12.594], [-1.615, -1.706, 12.642], [-6.27, -9.585, 13.653], [-3.582, -8.494, 14.309], [-4.699, -4.742, 14.652], [-5.177, -1.223, 14.846], [-2.364, -6.11, 15.377], [-6.802, -7.47, 15.382], [-1.085, -3.628, 15.721], [-2.132, -0.219, 16.434], [-8.841, -9.461, 17.77], [-4.04, -6.828, 17.514], [-4.684, -3.138, 17.619], [-5.281, -9.158, 19.713], [-7.106, -5.905, 18.705], [-0.997, -2.239, 18.909]]}}], "notes_on_the_results": {"notes": ["in cell 1 the two interfaces together are rich in the semiconductor's anions, as the search could choose among a face's endings and add atoms; a real contact with fewer to draw on could have another barrier", "in its cell the two crystals have mixed, so the interface isn't abrupt: the barrier there is that of the mixed layer found, and not of the contact's own crystal and face, and the interface energy includes the heat of that reaction, as far as this thin cell and short search let it go", "the search could add or remove atoms at the chemical potentials given, as if from a reservoir, and the interface energy includes what that gained; had the two crystals been their only source, with pure elements left over, the same cells would give −1.61 J/m², or less if those elements reacted in turn", "in cell 1 the thin contact has sheared, changed its structure or lost its order, as most atoms in its middle have left its crystal's sites, and the interface energy includes what that gained"]}, "run_times": ["structure search with the learned potential PET-MAD (145 atoms): 743 s on 16 vCPUs (AMD EPYC).", "r²SCAN relaxation in our DFT code (145 atoms): 156 s on 16 vCPUs (AMD EPYC).", "r²SCAN single point in our DFT code (145 atoms): 959 s on 16 vCPUs (AMD EPYC)."]}